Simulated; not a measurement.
{"material": "WP₂ on 4H-SiC(0001)", "family": "contacts to silicon carbide", "design": {"semiconductor": "4H-SiC", "face": "(0001)", "contact": "WP2"}, "name": "WP₂ on 4H-SiC(0001)", "semiconductor": "4H-SiC", "semiconductor_face": "(0001)", "contact": "WP2", "contact_structure": "relaxed from COD 1537273", "contact_space_group": "Cmc2_1", "spin": "none, so any magnetic order is left out", "terminating_element": null, "segregated_element": null, "method": "Periodic cells of alternating semiconductor and contact, each with two interfaces and its own orientation of the contact, which takes the strain. The learned potential PET-MAD chose each cell's endings and arrangement. Our DFT code then relaxed all but the semiconductor's middle in r²SCAN (PAW, 480 eV). A barrier joins r²SCAN's Fermi level to the bulk's HSE06 band edges through the electrostatic potential in that middle, with spin–orbit coupling in the valence edge. It is the named face's, and the interface energy is the mean of that face's and the opposite one's. The interface energy is against the bulk semiconductor and the strained contact, whose strain energy is the learned potential's, at the chemical potentials given, which are in the middle of any range that is left free, and against the pure element for any added atoms. That with no reservoir has each cell at the potentials that favour it least, of those that the two crystals allow. A relaxation has settled once its forces are under 0.12 eV/Å and the next step promises under 0.03 eV, or once they are under 0.35 eV/Å and two steps have gained under 0.03 eV.", "check_against_measurements": {"summary": "This method failed its comparison with measurements on such contacts. Against 8 published barriers of cleanly laid or reacted contacts on bare 6H-SiC, it was 0.39 eV off (root mean square), and 0.18 eV too high on average. Seven more, on oxygen-covered 3C-SiC, were 0.71 eV too low. Over all 15, the difference between two contacts was 0.51 eV off, which is worse than the 0.41 eV of predicting none, and had the right sign in only 12 of 23 pairs that differ by 0.2 eV or more. Most compounds, and interface energies, are unchecked. The calculated gaps are 0.11 to 0.14 eV under the measured ones in Hara's thesis (Kyoto University). So these values are this method's, and aren't known to be a real contact's.", "properties": {}}, "notes": ["with one cell, the barrier is that of the arrangement found, and another search could give a different one", "on this polar face the barrier is rough, as the potential's slope in the semiconductor's middle is followed in a straight line to the face", "every interface is clean and at 0 K; the search lets the outer 3 to 4 Å of each crystal mix, which for a reactive metal can take up most or all of the contact, as that may be only 11 Å thick", "the search is short and can miss the lowest arrangement, and the barriers have no image lowering or band bending", "the k-mesh is shifted to leave out the zone's centre, so states at a band's very edge aren't sampled; a negative barrier means that the Fermi level lies in the band, and its size is rough", "VASP supplied the band edges' small steps from the k-mesh to the true extrema, and the spin–orbit shift", "the search could add or remove outer atoms, so the element that meets the contact needn't be the one that usually ends this face"], "electron_barrier_eV": 1.35, "hole_barrier_eV": 1.78, "hse06_band_gap_eV": 3.14, "interface_energy_J_per_m2": 1.53, "interface_energy_with_no_reservoir_J_per_m2": 1.53, "values_are": "means over the cells", "cells_without_a_result": 0, "barrier_standard_error_eV": 0.27, "barrier_standard_error_is": "from the 0.27 eV by which such a contact's cells usually scatter", "chemical_potentials_against_the_elements_eV": {"Si": -0.36, "C": -0.36, "W": -0.61, "P": -0.3}, "cells": [{"contact_face": "(010)", "contact_strains_percent": [6.8, -3.4], "area_angstrom2": 32.8, "formula": "C36P20Si36W10", "electron_barrier_eV": 1.35, "hole_barrier_eV": 1.78, "interface_energy_J_per_m2": 1.53, "rough_electron_barrier_at_the_opposite_face_eV": 1.73, "k_mesh": [6, 6, 1], "largest_force_eV_per_angstrom": 0.093, "relaxation_settled": true, "thickest_mixed_layer_angstrom": 0.0, "contact_atoms": 30, "contact_atoms_over_3.6_angstrom_from_the_semiconductors": 20, "structure_from_the_learned_potential": {"lattice_angstrom": [[6.152, 0.0, 0.0], [-3.076, 5.327, 0.0], [-2.276, 2.242, 36.896]], "species": ["P", "P", "P", "P", "W", "W", "P", "P", "C", "C", "C", "C", "Si", "Si", "Si", "Si", "C", "C", "C", "C", "Si", "Si", "Si", "Si", "C", "C", "C", "C", "Si", "Si", "Si", "Si", "C", "C", "C", "C", "Si", "Si", "Si", "Si", "C", "C", "C", "C", "Si", "Si", "Si", "Si", "C", "C", "C", "C", "Si", "Si", "Si", "Si", "C", "C", "C", "C", "Si", "Si", "Si", "Si", "C", "C", "C", "C", "Si", "Si", "Si", "Si", "C", "C", "C", "C", "Si", "Si", "Si", "Si", "P", "P", "W", "W", "P", "P", "P", "P", "W", "W", "P", "P", "P", "P", "W", "W", "P", "P", "P", "P", "W", "W"], "cartesian_positions_angstrom": [[0.37, 1.989, -14.773], [-1.168, 4.653, -14.773], [1.981, 4.696, -13.471], [3.518, 2.031, -13.471], [1.262, 2.51, -12.584], [-0.274, 5.172, -12.584], [0.425, 0.245, -12.127], [-1.114, 2.908, -12.126], [1.511, 2.646, -10.421], [-0.027, 5.31, -10.421], [-3.073, 5.328, -10.365], [-1.535, 2.664, -10.364], [1.505, 4.419, -9.831], [3.043, 1.755, -9.83], [-1.52, 4.449, -9.72], [0.018, 1.785, -9.72], [3.076, 1.774, -7.904], [1.538, 4.438, -7.903], [-1.54, 4.437, -7.85], [-0.002, 1.773, -7.85], [4.606, 0.882, -7.254], [3.068, 3.545, -7.254], [1.545, 0.89, -7.238], [0.007, 3.554, -7.238], [0.002, 3.552, -5.346], [1.54, 0.889, -5.346], [3.073, 3.55, -5.353], [4.611, 0.886, -5.353], [1.538, 4.439, -4.724], [3.076, 1.775, -4.724], [-1.539, 4.438, -4.727], [-0.001, 1.775, -4.727], [1.538, 4.44, -2.836], [3.076, 1.776, -2.836], [-1.538, 4.44, -2.836], [0.0, 1.776, -2.836], [0.0, 0.0, -2.205], [-1.538, 2.664, -2.205], [3.076, 0.0, -2.205], [1.538, 2.664, -2.205], [0.0, 0.0, -0.312], [-1.538, 2.664, -0.312], [3.076, 0.0, -0.312], [1.538, 2.664, -0.312], [1.538, 4.44, 0.312], [3.076, 1.776, 0.312], [-1.538, 4.44, 0.312], [0.0, 1.776, 0.312], [1.538, 4.44, 2.199], [3.076, 1.776, 2.199], [-1.538, 4.44, 2.199], [0.0, 1.776, 2.199], [0.0, 3.552, 2.83], [1.538, 0.888, 2.83], [3.076, 3.552, 2.83], [4.614, 0.888, 2.83], [0.001, 3.553, 4.734], [1.539, 0.889, 4.734], [3.076, 3.552, 4.723], [4.613, 0.889, 4.723], [1.544, 4.444, 5.349], [3.082, 1.78, 5.349], [-1.544, 4.437, 5.35], [-0.006, 1.773, 5.35], [3.087, 1.783, 7.242], [-1.549, 4.435, 7.243], [1.549, 4.447, 7.242], [-0.011, 1.771, 7.243], [1.524, 2.657, 7.831], [-0.014, 5.321, 7.832], [-1.522, 2.675, 7.911], [0.016, 0.011, 7.911], [1.509, 2.649, 9.697], [-0.029, 5.313, 9.697], [-1.517, 2.678, 9.856], [0.021, 0.014, 9.856], [1.52, 4.431, 10.226], [3.058, 1.767, 10.226], [-1.511, 4.458, 10.579], [0.027, 1.794, 10.579], [1.109, 4.19, 12.373], [2.647, 1.526, 12.373], [-1.026, 4.736, 13.356], [0.512, 2.072, 13.356], [4.202, 2.426, 13.588], [2.664, 5.089, 13.588], [0.343, 3.748, 15.186], [1.88, 1.084, 15.186], [4.392, 0.762, 15.47], [2.854, 3.425, 15.47], [0.415, 0.241, 16.592], [-1.123, 2.904, 16.592], [1.954, 2.906, 17.777], [3.492, 0.242, 17.777], [1.312, 0.759, 18.892], [-0.226, 3.423, 18.892], [4.949, 1.082, 19.201], [3.411, 3.746, 19.201], [1.111, 2.418, 20.729], [-0.427, 5.082, 20.729], [2.074, 4.753, 21.039], [3.612, 2.09, 21.039]]}, "structure_relaxed_in_r2scan": {"lattice_angstrom": [[6.152, 0.0, 0.0], [-3.076, 5.327, 0.0], [-2.263, 2.248, 36.887]], "species": ["P", "P", "P", "P", "W", "W", "P", "P", "C", "C", "C", "C", "Si", "Si", "Si", "Si", "C", "C", "C", "C", "Si", "Si", "Si", "Si", "C", "C", "C", "C", "Si", "Si", "Si", "Si", "C", "C", "C", "C", "Si", "Si", "Si", "Si", "C", "C", "C", "C", "Si", "Si", "Si", "Si", "C", "C", "C", "C", "Si", "Si", "Si", "Si", "C", "C", "C", "C", "Si", "Si", "Si", "Si", "C", "C", "C", "C", "Si", "Si", "Si", "Si", "C", "C", "C", "C", "Si", "Si", "Si", "Si", "P", "P", "W", "W", "P", "P", "P", "P", "W", "W", "P", "P", "P", "P", "W", "W", "P", "P", "P", "P", "W", "W"], "cartesian_positions_angstrom": [[0.346, 1.972, -14.794], [-1.192, 4.636, -14.794], [1.985, 4.698, -13.482], [3.522, 2.034, -13.482], [1.282, 2.518, -12.597], [-0.255, 5.181, -12.597], [0.449, 0.259, -12.115], [-1.089, 2.923, -12.115], [1.502, 2.643, -10.41], [-0.036, 5.306, -10.41], [-3.075, 5.329, -10.367], [-1.537, 2.665, -10.367], [1.501, 4.418, -9.83], [3.038, 1.754, -9.83], [-1.525, 4.447, -9.713], [0.013, 1.784, -9.713], [3.079, 1.777, -7.903], [1.541, 4.441, -7.903], [-1.541, 4.438, -7.848], [-0.003, 1.774, -7.848], [4.605, 0.883, -7.252], [3.068, 3.547, -7.252], [1.547, 0.893, -7.24], [0.009, 3.557, -7.24], [0.003, 3.553, -5.346], [1.541, 0.889, -5.346], [3.073, 3.55, -5.351], [4.611, 0.886, -5.351], [1.539, 4.44, -4.724], [3.076, 1.776, -4.724], [-1.539, 4.439, -4.728], [-0.001, 1.775, -4.728], [1.538, 4.44, -2.836], [3.076, 1.776, -2.836], [-1.538, 4.44, -2.836], [0.0, 1.776, -2.836], [0.0, 0.0, -2.205], [-1.538, 2.664, -2.205], [3.076, 0.0, -2.205], [1.538, 2.664, -2.205], [0.0, 0.0, -0.312], [-1.538, 2.664, -0.312], [3.076, 0.0, -0.312], [1.538, 2.664, -0.312], [1.538, 4.44, 0.312], [3.076, 1.776, 0.312], [-1.538, 4.44, 0.312], [0.0, 1.776, 0.312], [1.538, 4.44, 2.199], [3.076, 1.776, 2.199], [-1.538, 4.44, 2.199], [0.0, 1.776, 2.199], [0.0, 3.552, 2.83], [1.538, 0.888, 2.83], [3.076, 3.552, 2.83], [4.614, 0.888, 2.83], [0.001, 3.552, 4.731], [1.539, 0.889, 4.731], [3.076, 3.552, 4.721], [4.614, 0.888, 4.721], [1.544, 4.443, 5.348], [3.082, 1.78, 5.348], [-1.542, 4.437, 5.35], [-0.004, 1.774, 5.35], [3.086, 1.782, 7.24], [-1.545, 4.436, 7.24], [1.548, 4.446, 7.24], [-0.007, 1.772, 7.24], [1.527, 2.658, 7.836], [-0.011, 5.322, 7.836], [-1.522, 2.673, 7.905], [0.016, 0.01, 7.905], [1.518, 2.653, 9.706], [-0.02, 5.317, 9.706], [-1.516, 2.677, 9.842], [0.022, 0.013, 9.842], [1.527, 4.434, 10.236], [3.065, 1.77, 10.236], [-1.519, 4.451, 10.567], [0.019, 1.787, 10.567], [1.122, 4.199, 12.402], [2.66, 1.536, 12.402], [-1.033, 4.732, 13.366], [0.505, 2.068, 13.366], [4.192, 2.422, 13.614], [2.654, 5.086, 13.614], [0.329, 3.742, 15.178], [1.866, 1.078, 15.178], [4.386, 0.758, 15.456], [2.848, 3.421, 15.456], [0.413, 0.239, 16.593], [-1.125, 2.903, 16.593], [1.95, 2.903, 17.76], [3.488, 0.239, 17.76], [1.308, 0.756, 18.893], [-0.23, 3.42, 18.893], [4.944, 1.079, 19.183], [3.406, 3.743, 19.183], [1.117, 2.423, 20.704], [-0.421, 5.086, 20.705], [2.073, 4.749, 20.996], [3.611, 2.085, 20.995]]}}], "run_times": ["structure search with the learned potential PET-MAD, 4 runs (93 to 208 atoms): 367 to 1,155 s each on 16 vCPUs (AMD EPYC, Intel Xeon).", "r²SCAN relaxation in our DFT code (102 atoms): 208 s on 16 vCPUs (Intel Xeon).", "r²SCAN single point in our DFT code (102 atoms): 341 s on 16 vCPUs (Intel Xeon)."]}